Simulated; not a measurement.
{"series": "Selective deposition: a molecule's loss from a layer of each inhibitor on amorphous Si₃N₄ with 4.3 NH₂ and 4.3 NH per nm², by H₂O [water]", "what_changes": "the inhibitor", "about": "These values are gathered from the members' own records, and the series may have further members that aren't given here. A pair of members is compared in the methods that have both. The methods disagree on it if two put it in opposite orders, each by more than any stated margin, and it's otherwise too close to tell if one is within that margin. Signs are counted likewise. A percentage is null where the mean size is within the margin. Agreement between methods doesn't show that they're right.", "quantities": [{"quantity": "the energy of the fastest reaction's top, from the reactants, in eV", "methods_and_checks": ["Each member is the first loss from one small, full layer, of a molecule from its better-held half (or of the nearest pairs, for a disulfide). A molecule's going back as it came is left out of the losses by heat. Which sorts were searched depends on what lies near those molecules, such as a proton of the face's, so a difference between members may be their packings' doing. A lower path, or another reaction altogether, may exist. Plane-wave PAW DFT on slabs in the DFT code. Learned potentials proposed the structures, r²SCAN+rVV10 converged them, and any other method is a single point on those. Energies have no zero-point terms. The fastest of the searched reactions is taken for each member, by transition-state theory at 250 °C and 10 Pa, so its sort can change along the series. No rate can exceed the gas's collisions with a site. A star marks what is bound to the surface, and an amorphous face is one small patch, whose sites may not be typical. A product can fall back until its by-product leaves, or until a further step uses it up, which is assumed to take a second. An H atom that splits off an arriving molecule on a metal is assumed not to return. This method's transition states missed our check against measurements: r²SCAN+rVV10 put 18 of 19, mostly of small molecules on silicon and metals, lower against the gas than experiments do, and was off by 0.38 eV on average (76% of their mean size, or 3.7 decades in a rate at 250 °C), and rev-vdW-DF2 by 0.30 eV (59%). A second check judged r²SCAN+rVV10's mean errors by pass marks that we fixed beforehand. Its measurements are mostly of small molecules, and its desorptions mostly of weakly bound ones, near 200 K. The 55 free-energy barriers to desorption from metals were 22% off, mostly too high, which passes, but is no better than guessing one value for all (rev-vdW-DF2 was 30% off, mostly too low, and misses). Without Au and Ag r²SCAN+rVV10's error is 32%, which would miss. The 31 on bare oxides and graphite were 18% off, which passes (rev-vdW-DF2 was 29% off, and misses). The 20 prefactors of desorption were 1.5 decades off, mostly too high, which only just passes, but is no better than guessing one value for all. The 16 free-energy barriers to a first reaction on metals were 26% off, mostly too low, which misses (rev-vdW-DF2 was 26% off, mostly too low, and misses). The 14 free-energy barriers to a layer's decomposition on metals were 51% off, mostly too high, which misses, and is no better than guessing one value for all (rev-vdW-DF2 was 50% off, and misses). The worst was four times too high, in a perfect layer that left its fragments no free site, and 3 more layers gave no value. The 10 chances that a precursor reacts at a collision were 4.2 decades off, too high in 8, which misses, and is no better than guessing one value for all (rev-vdW-DF2 was 4.0 decades off, too high in 8, and misses). About half of those references are our estimates from the dose that saturates a face, whereas the calculation is for its best site. The 12 chances that H₂ or CH₄ reacts at a collision with a metal were 1.6 decades off, too high in 12, which passes (rev-vdW-DF2 was 1.0 decades off, too high in 10, and passes). The 43 full layers' densities were 27% off, which misses. On metals the outcome was right for 42 of 43 molecules that react on heating, and 18 of 27 that leave whole, which misses. Another 5 of its slowest cases hadn't ended. No rate was checked for a precursor of Mo, Ru or Hf, on a native oxide, or for any precursor on a layer. These are calculated steps on ideal slabs, and no forecast of whether or where a film grows, even where the methods agree. A rule that we built on such steps called 22 of 50 published cases of selective deposition rightly (44%), where always saying “no selectivity” gets 25."], "members": [{"member": "AcOH [acetic acid]", "note": "C₂H₃O₂* + H₂O → AcOH + OH*. One of its bonds parts where no saddle was located, so its saddle is that of another stage. The layer is crowded, in that its weakest molecule gains 0.3 eV less than a lone one in r²SCAN+rVV10. Any one molecule's loss can relieve that, so a fast loss may only thin the layer. ", "r²SCAN+rVV10": 0.27, "rev-vdW-DF2": 0.32, "optB88-vdW": 0.28, "HSE06-D3(BJ)": 0.41, "ωB97M-V": 0.33}, {"member": "CF₃COOH [trifluoroacetic acid]", "note": "C₂F₃O₂* + H₂O → CF₃COOH + OH*. A stretch of its way has no located saddle, and a higher one may lie there. The layer is crowded, in that its weakest molecule gains 0.5 eV less than a lone one in r²SCAN+rVV10. Any one molecule's loss can relieve that, so a fast loss may only thin the layer.", "r²SCAN+rVV10": 0.08, "rev-vdW-DF2": 0.17, "optB88-vdW": 0.12, "HSE06-D3(BJ)": 0.31, "ωB97M-V": 0.25}, {"member": "HCOOH [formic acid]", "note": "CHO₂* + H₂O → HCOOH + OH*. The layer is crowded, in that its weakest molecule gains 0.3 eV less than a lone one in r²SCAN+rVV10. Any one molecule's loss can relieve that, so a fast loss may only thin the layer.", "r²SCAN+rVV10": 0.21, "rev-vdW-DF2": 0.25, "optB88-vdW": 0.28, "HSE06-D3(BJ)": 0.29, "ωB97M-V": 0.35}, {"member": "Hacac [acetylacetone (enol)]", "note": "C₅H₇O₂* + H₂O → Hacac + OH*. A stretch of its way has no located saddle, and a higher one may lie there. The layer is crowded, in that its weakest molecule gains 0.3 eV less than a lone one in r²SCAN+rVV10. Any one molecule's loss can relieve that, so a fast loss may only thin the layer.", "r²SCAN+rVV10": 0.5, "rev-vdW-DF2": 0.55, "optB88-vdW": 0.58, "HSE06-D3(BJ)": 0.65, "ωB97M-V": 0.76}, {"member": "Hhfac [hexafluoroacetylacetone (enol)]", "note": "C₅HF₆O₂* + H₂O → Hhfac + OH*.", "r²SCAN+rVV10": 0.75, "rev-vdW-DF2": 0.77, "optB88-vdW": 0.78, "HSE06-D3(BJ)": 0.89, "ωB97M-V": 0.97}, {"member": "Hthd [2,2,6,6-tetramethyl-3,5-heptanedione (enol)]", "note": "C₁₁H₁₉O₂* + H₂O → Hthd + OH*.", "r²SCAN+rVV10": 0.54, "rev-vdW-DF2": 0.53, "optB88-vdW": 0.59, "HSE06-D3(BJ)": 0.66, "ωB97M-V": 0.85}, {"member": "OctPO₃H₂ [octylphosphonic acid]", "note": "C₈H₁₈O₃P* + H₂O → OctPO₃H₂ + OH*. In r²SCAN+rVV10 its products lie 0.95 eV above that top, which can matter more to its rate. The layer is crowded, in that its weakest molecule gains 0.5 eV less than a lone one in r²SCAN+rVV10. Any one molecule's loss can relieve that, so a fast loss may only thin the layer.", "r²SCAN+rVV10": 1.02, "rev-vdW-DF2": 0.98, "optB88-vdW": 1.02, "HSE06-D3(BJ)": 1.12, "ωB97M-V": 1.13}, {"member": "PhSH [benzenethiol]", "note": "C₆H₅S* + H₂O → PhSH + OH*. The layer is crowded, in that its weakest molecule gains 0.4 eV less than a lone one in r²SCAN+rVV10. Any one molecule's loss can relieve that, so a fast loss may only thin the layer.", "r²SCAN+rVV10": 0.84, "rev-vdW-DF2": 0.83, "optB88-vdW": 0.81, "HSE06-D3(BJ)": 1.07, "ωB97M-V": 1.0}, {"member": "Si(nBu)(OH)₃ [butyltrihydroxysilane]", "note": "C₄H₁₁O₃Si* + H₂O → Si(nBu)(OH)₃ + OH*.", "r²SCAN+rVV10": 1.17, "rev-vdW-DF2": 1.2, "optB88-vdW": 1.16, "HSE06-D3(BJ)": 1.36, "ωB97M-V": 1.24}, {"member": "Si(nPr)Cl₃ [trichloro(propyl)silane]", "note": "C₃H₇Cl₂Si* + H₂O → C₃H₈Cl₂OSi + H*. A stretch of its way has no located saddle, and a higher one may lie there. The layer is crowded, in that its weakest molecule gains 0.6 eV less than a lone one in r²SCAN+rVV10. Any one molecule's loss can relieve that, so a fast loss may only thin the layer.", "r²SCAN+rVV10": 0.76, "rev-vdW-DF2": 0.8, "optB88-vdW": 0.82, "HSE06-D3(BJ)": 0.91, "ωB97M-V": 0.92}, {"member": "benzotriazole", "note": "C₆H₄N₃* + H₂O → benzotriazole + OH*. One of its bonds parts where no saddle was located, so its saddle is that of another stage. The layer is crowded, in that its weakest molecule gains 0.5 eV less than a lone one in r²SCAN+rVV10. Any one molecule's loss can relieve that, so a fast loss may only thin the layer. ", "r²SCAN+rVV10": 1.11, "rev-vdW-DF2": 1.13, "optB88-vdW": 1.09, "HSE06-D3(BJ)": 1.26, "ωB97M-V": 1.12}, {"member": "nPrCOOH [butanoic acid]", "note": "C₄H₇O₂* + H₂O → nPrCOOH + OH*. Another proposed path, which might be lower, came to nothing in DFT. A stretch of its way has no located saddle, and a higher one may lie there. Its top has no imaginary vibration among the atoms that were moved, so it's very flat, or needs more of the face to move. Where a top has no imaginary vibration, its softest one is taken as the reaction's. The layer is crowded, in that its weakest molecule gains 0.3 eV less than a lone one in r²SCAN+rVV10. Any one molecule's loss can relieve that, so a fast loss may only thin the layer.", "r²SCAN+rVV10": 0.24, "rev-vdW-DF2": 0.26, "optB88-vdW": 0.27, "HSE06-D3(BJ)": 0.3, "ωB97M-V": 0.37}, {"member": "tBuCOOH [pivalic acid]", "note": "C₅H₉O₂* + H₂O → tBuCOOH + OH*. A stretch of its way has no located saddle, and a higher one may lie there. The layer is crowded, in that its weakest molecule gains 0.5 eV less than a lone one in r²SCAN+rVV10. Any one molecule's loss can relieve that, so a fast loss may only thin the layer.", "r²SCAN+rVV10": 0.53, "rev-vdW-DF2": 0.63, "optB88-vdW": 0.62, "HSE06-D3(BJ)": 0.75, "ωB97M-V": 0.67}, {"member": "triazole [1,2,4-triazole]", "note": "C₂H₂N₃* + H₂O → triazole + OH*. Another proposed path, which might be lower, came to nothing in DFT. A stretch of its way has no located saddle, and a higher one may lie there. One of its bonds parts where no saddle was located, so its saddle is that of another stage. The layer is crowded, in that its weakest molecule gains 0.5 eV less than a lone one in r²SCAN+rVV10. Any one molecule's loss can relieve that, so a fast loss may only thin the layer.", "r²SCAN+rVV10": 1.52, "rev-vdW-DF2": 1.54, "optB88-vdW": 1.55, "HSE06-D3(BJ)": 1.75, "ωB97M-V": 1.67}]}, {"quantity": "the fastest reaction's barrier from the bound molecule, in eV", "methods_and_checks": ["Each member is the first loss from one small, full layer, of a molecule from its better-held half (or of the nearest pairs, for a disulfide). A molecule's going back as it came is left out of the losses by heat. Which sorts were searched depends on what lies near those molecules, such as a proton of the face's, so a difference between members may be their packings' doing. A lower path, or another reaction altogether, may exist. Plane-wave PAW DFT on slabs in the DFT code. Learned potentials proposed the structures, r²SCAN+rVV10 converged them, and any other method is a single point on those. Energies have no zero-point terms. The fastest of the searched reactions is taken for each member, by transition-state theory at 250 °C and 10 Pa, so its sort can change along the series. No rate can exceed the gas's collisions with a site. A star marks what is bound to the surface, and an amorphous face is one small patch, whose sites may not be typical. A product can fall back until its by-product leaves, or until a further step uses it up, which is assumed to take a second. An H atom that splits off an arriving molecule on a metal is assumed not to return. This method's transition states missed our check against measurements: r²SCAN+rVV10 put 18 of 19, mostly of small molecules on silicon and metals, lower against the gas than experiments do, and was off by 0.38 eV on average (76% of their mean size, or 3.7 decades in a rate at 250 °C), and rev-vdW-DF2 by 0.30 eV (59%). A second check judged r²SCAN+rVV10's mean errors by pass marks that we fixed beforehand. Its measurements are mostly of small molecules, and its desorptions mostly of weakly bound ones, near 200 K. The 55 free-energy barriers to desorption from metals were 22% off, mostly too high, which passes, but is no better than guessing one value for all (rev-vdW-DF2 was 30% off, mostly too low, and misses). Without Au and Ag r²SCAN+rVV10's error is 32%, which would miss. The 31 on bare oxides and graphite were 18% off, which passes (rev-vdW-DF2 was 29% off, and misses). The 20 prefactors of desorption were 1.5 decades off, mostly too high, which only just passes, but is no better than guessing one value for all. The 16 free-energy barriers to a first reaction on metals were 26% off, mostly too low, which misses (rev-vdW-DF2 was 26% off, mostly too low, and misses). The 14 free-energy barriers to a layer's decomposition on metals were 51% off, mostly too high, which misses, and is no better than guessing one value for all (rev-vdW-DF2 was 50% off, and misses). The worst was four times too high, in a perfect layer that left its fragments no free site, and 3 more layers gave no value. The 10 chances that a precursor reacts at a collision were 4.2 decades off, too high in 8, which misses, and is no better than guessing one value for all (rev-vdW-DF2 was 4.0 decades off, too high in 8, and misses). About half of those references are our estimates from the dose that saturates a face, whereas the calculation is for its best site. The 12 chances that H₂ or CH₄ reacts at a collision with a metal were 1.6 decades off, too high in 12, which passes (rev-vdW-DF2 was 1.0 decades off, too high in 10, and passes). The 43 full layers' densities were 27% off, which misses. On metals the outcome was right for 42 of 43 molecules that react on heating, and 18 of 27 that leave whole, which misses. Another 5 of its slowest cases hadn't ended. No rate was checked for a precursor of Mo, Ru or Hf, on a native oxide, or for any precursor on a layer. These are calculated steps on ideal slabs, and no forecast of whether or where a film grows, even where the methods agree. A rule that we built on such steps called 22 of 50 published cases of selective deposition rightly (44%), where always saying “no selectivity” gets 25."], "members": [{"member": "AcOH [acetic acid]", "note": "C₂H₃O₂* + H₂O → AcOH + OH*. One of its bonds parts where no saddle was located, so its saddle is that of another stage. The layer is crowded, in that its weakest molecule gains 0.3 eV less than a lone one in r²SCAN+rVV10. Any one molecule's loss can relieve that, so a fast loss may only thin the layer. ", "r²SCAN+rVV10": 0.91, "rev-vdW-DF2": 0.89, "optB88-vdW": 0.91, "HSE06-D3(BJ)": 0.98, "ωB97M-V": 0.94}, {"member": "CF₃COOH [trifluoroacetic acid]", "note": "C₂F₃O₂* + H₂O → CF₃COOH + OH*. A stretch of its way has no located saddle, and a higher one may lie there. The layer is crowded, in that its weakest molecule gains 0.5 eV less than a lone one in r²SCAN+rVV10. Any one molecule's loss can relieve that, so a fast loss may only thin the layer.", "r²SCAN+rVV10": 0.69, "rev-vdW-DF2": 0.74, "optB88-vdW": 0.76, "HSE06-D3(BJ)": 0.88, "ωB97M-V": 0.84}, {"member": "HCOOH [formic acid]", "note": "CHO₂* + H₂O → HCOOH + OH*. The layer is crowded, in that its weakest molecule gains 0.3 eV less than a lone one in r²SCAN+rVV10. Any one molecule's loss can relieve that, so a fast loss may only thin the layer.", "r²SCAN+rVV10": 0.78, "rev-vdW-DF2": 0.7, "optB88-vdW": 0.78, "HSE06-D3(BJ)": 0.77, "ωB97M-V": 0.89}, {"member": "Hacac [acetylacetone (enol)]", "note": "C₅H₇O₂* + H₂O → Hacac + OH*. A stretch of its way has no located saddle, and a higher one may lie there. The layer is crowded, in that its weakest molecule gains 0.3 eV less than a lone one in r²SCAN+rVV10. Any one molecule's loss can relieve that, so a fast loss may only thin the layer.", "r²SCAN+rVV10": 0.9, "rev-vdW-DF2": 0.9, "optB88-vdW": 0.95, "HSE06-D3(BJ)": 1.01, "ωB97M-V": 1.09}, {"member": "Hhfac [hexafluoroacetylacetone (enol)]", "note": "C₅HF₆O₂* + H₂O → Hhfac + OH*.", "r²SCAN+rVV10": 1.12, "rev-vdW-DF2": 1.06, "optB88-vdW": 1.12, "HSE06-D3(BJ)": 1.18, "ωB97M-V": 1.29}, {"member": "Hthd [2,2,6,6-tetramethyl-3,5-heptanedione (enol)]", "note": "C₁₁H₁₉O₂* + H₂O → Hthd + OH*.", "r²SCAN+rVV10": 0.93, "rev-vdW-DF2": 0.84, "optB88-vdW": 0.94, "HSE06-D3(BJ)": 0.93, "ωB97M-V": 1.14}, {"member": "OctPO₃H₂ [octylphosphonic acid]", "note": "C₈H₁₈O₃P* + H₂O → OctPO₃H₂ + OH*. In r²SCAN+rVV10 its products lie 0.95 eV above that top, which can matter more to its rate. The layer is crowded, in that its weakest molecule gains 0.5 eV less than a lone one in r²SCAN+rVV10. Any one molecule's loss can relieve that, so a fast loss may only thin the layer.", "r²SCAN+rVV10": 1.28, "rev-vdW-DF2": 1.05, "optB88-vdW": 1.13, "HSE06-D3(BJ)": 1.25, "ωB97M-V": 1.36}, {"member": "PhSH [benzenethiol]", "note": "C₆H₅S* + H₂O → PhSH + OH*. The layer is crowded, in that its weakest molecule gains 0.4 eV less than a lone one in r²SCAN+rVV10. Any one molecule's loss can relieve that, so a fast loss may only thin the layer.", "r²SCAN+rVV10": 1.19, "rev-vdW-DF2": 1.12, "optB88-vdW": 1.13, "HSE06-D3(BJ)": 1.37, "ωB97M-V": 1.25}, {"member": "Si(nBu)(OH)₃ [butyltrihydroxysilane]", "note": "C₄H₁₁O₃Si* + H₂O → Si(nBu)(OH)₃ + OH*.", "r²SCAN+rVV10": 1.7, "rev-vdW-DF2": 1.68, "optB88-vdW": 1.71, "HSE06-D3(BJ)": 1.83, "ωB97M-V": 1.69}, {"member": "Si(nPr)Cl₃ [trichloro(propyl)silane]", "note": "C₃H₇Cl₂Si* + H₂O → C₃H₈Cl₂OSi + H*. A stretch of its way has no located saddle, and a higher one may lie there. The layer is crowded, in that its weakest molecule gains 0.6 eV less than a lone one in r²SCAN+rVV10. Any one molecule's loss can relieve that, so a fast loss may only thin the layer.", "r²SCAN+rVV10": 1.14, "rev-vdW-DF2": 1.11, "optB88-vdW": 1.18, "HSE06-D3(BJ)": 1.22, "ωB97M-V": 1.29}, {"member": "benzotriazole", "note": "C₆H₄N₃* + H₂O → benzotriazole + OH*. One of its bonds parts where no saddle was located, so its saddle is that of another stage. The layer is crowded, in that its weakest molecule gains 0.5 eV less than a lone one in r²SCAN+rVV10. Any one molecule's loss can relieve that, so a fast loss may only thin the layer. ", "r²SCAN+rVV10": 1.76, "rev-vdW-DF2": 1.71, "optB88-vdW": 1.74, "HSE06-D3(BJ)": 1.82, "ωB97M-V": 1.72}, {"member": "nPrCOOH [butanoic acid]", "note": "C₄H₇O₂* + H₂O → nPrCOOH + OH*. Another proposed path, which might be lower, came to nothing in DFT. A stretch of its way has no located saddle, and a higher one may lie there. Its top has no imaginary vibration among the atoms that were moved, so it's very flat, or needs more of the face to move. Where a top has no imaginary vibration, its softest one is taken as the reaction's. The layer is crowded, in that its weakest molecule gains 0.3 eV less than a lone one in r²SCAN+rVV10. Any one molecule's loss can relieve that, so a fast loss may only thin the layer.", "r²SCAN+rVV10": 0.93, "rev-vdW-DF2": 0.86, "optB88-vdW": 0.9, "HSE06-D3(BJ)": 0.95, "ωB97M-V": 1.0}, {"member": "tBuCOOH [pivalic acid]", "note": "C₅H₉O₂* + H₂O → tBuCOOH + OH*. A stretch of its way has no located saddle, and a higher one may lie there. The layer is crowded, in that its weakest molecule gains 0.5 eV less than a lone one in r²SCAN+rVV10. Any one molecule's loss can relieve that, so a fast loss may only thin the layer.", "r²SCAN+rVV10": 0.99, "rev-vdW-DF2": 0.97, "optB88-vdW": 1.03, "HSE06-D3(BJ)": 1.08, "ωB97M-V": 1.09}, {"member": "triazole [1,2,4-triazole]", "note": "C₂H₂N₃* + H₂O → triazole + OH*. Another proposed path, which might be lower, came to nothing in DFT. A stretch of its way has no located saddle, and a higher one may lie there. One of its bonds parts where no saddle was located, so its saddle is that of another stage. The layer is crowded, in that its weakest molecule gains 0.5 eV less than a lone one in r²SCAN+rVV10. Any one molecule's loss can relieve that, so a fast loss may only thin the layer.", "r²SCAN+rVV10": 2.32, "rev-vdW-DF2": 2.25, "optB88-vdW": 2.3, "HSE06-D3(BJ)": 2.43, "ωB97M-V": 2.46}]}, {"quantity": "the fastest reaction's effective free-energy barrier G at 250 °C and 10 Pa, in eV, such that its rate for a site is (kT/h) exp(−G/kT)", "methods_and_checks": ["Each member is the first loss from one small, full layer, of a molecule from its better-held half (or of the nearest pairs, for a disulfide). A molecule's going back as it came is left out of the losses by heat. Which sorts were searched depends on what lies near those molecules, such as a proton of the face's, so a difference between members may be their packings' doing. A lower path, or another reaction altogether, may exist. Plane-wave PAW DFT on slabs in the DFT code. Learned potentials proposed the structures, r²SCAN+rVV10 converged them, and any other method is a single point on those. Energies have no zero-point terms. The fastest of the searched reactions is taken for each member, by transition-state theory at 250 °C and 10 Pa, so its sort can change along the series. No rate can exceed the gas's collisions with a site. A star marks what is bound to the surface, and an amorphous face is one small patch, whose sites may not be typical. A product can fall back until its by-product leaves, or until a further step uses it up, which is assumed to take a second. An H atom that splits off an arriving molecule on a metal is assumed not to return. This method's transition states missed our check against measurements: r²SCAN+rVV10 put 18 of 19, mostly of small molecules on silicon and metals, lower against the gas than experiments do, and was off by 0.38 eV on average (76% of their mean size, or 3.7 decades in a rate at 250 °C), and rev-vdW-DF2 by 0.30 eV (59%). A second check judged r²SCAN+rVV10's mean errors by pass marks that we fixed beforehand. Its measurements are mostly of small molecules, and its desorptions mostly of weakly bound ones, near 200 K. The 55 free-energy barriers to desorption from metals were 22% off, mostly too high, which passes, but is no better than guessing one value for all (rev-vdW-DF2 was 30% off, mostly too low, and misses). Without Au and Ag r²SCAN+rVV10's error is 32%, which would miss. The 31 on bare oxides and graphite were 18% off, which passes (rev-vdW-DF2 was 29% off, and misses). The 20 prefactors of desorption were 1.5 decades off, mostly too high, which only just passes, but is no better than guessing one value for all. The 16 free-energy barriers to a first reaction on metals were 26% off, mostly too low, which misses (rev-vdW-DF2 was 26% off, mostly too low, and misses). The 14 free-energy barriers to a layer's decomposition on metals were 51% off, mostly too high, which misses, and is no better than guessing one value for all (rev-vdW-DF2 was 50% off, and misses). The worst was four times too high, in a perfect layer that left its fragments no free site, and 3 more layers gave no value. The 10 chances that a precursor reacts at a collision were 4.2 decades off, too high in 8, which misses, and is no better than guessing one value for all (rev-vdW-DF2 was 4.0 decades off, too high in 8, and misses). About half of those references are our estimates from the dose that saturates a face, whereas the calculation is for its best site. The 12 chances that H₂ or CH₄ reacts at a collision with a metal were 1.6 decades off, too high in 12, which passes (rev-vdW-DF2 was 1.0 decades off, too high in 10, and passes). The 43 full layers' densities were 27% off, which misses. On metals the outcome was right for 42 of 43 molecules that react on heating, and 18 of 27 that leave whole, which misses. Another 5 of its slowest cases hadn't ended. No rate was checked for a precursor of Mo, Ru or Hf, on a native oxide, or for any precursor on a layer. These are calculated steps on ideal slabs, and no forecast of whether or where a film grows, even where the methods agree. A rule that we built on such steps called 22 of 50 published cases of selective deposition rightly (44%), where always saying “no selectivity” gets 25."], "members": [{"member": "AcOH [acetic acid]", "note": "C₂H₃O₂* + H₂O → AcOH + OH*. One of its bonds parts where no saddle was located, so its saddle is that of another stage. In r²SCAN+rVV10 that rate is 10^-3.5 s⁻¹. The layer is crowded, in that its weakest molecule gains 0.3 eV less than a lone one in r²SCAN+rVV10. Any one molecule's loss can relieve that, so a fast loss may only thin the layer. ", "r²SCAN+rVV10": 1.72, "rev-vdW-DF2": 1.77, "optB88-vdW": 1.73, "HSE06-D3(BJ)": 1.86, "ωB97M-V": 1.78}, {"member": "CF₃COOH [trifluoroacetic acid]", "note": "C₂F₃O₂* + H₂O → CF₃COOH + OH*. A stretch of its way has no located saddle, and a higher one may lie there. In r²SCAN+rVV10 that rate is 10^-0.6 s⁻¹. The layer is crowded, in that its weakest molecule gains 0.5 eV less than a lone one in r²SCAN+rVV10. Any one molecule's loss can relieve that, so a fast loss may only thin the layer.", "r²SCAN+rVV10": 1.42, "rev-vdW-DF2": 1.52, "optB88-vdW": 1.46, "HSE06-D3(BJ)": 1.65, "ωB97M-V": 1.59}, {"member": "HCOOH [formic acid]", "note": "CHO₂* + H₂O → HCOOH + OH*. In r²SCAN+rVV10 that rate is 10^-2.3 s⁻¹. The layer is crowded, in that its weakest molecule gains 0.3 eV less than a lone one in r²SCAN+rVV10. Any one molecule's loss can relieve that, so a fast loss may only thin the layer.", "r²SCAN+rVV10": 1.59, "rev-vdW-DF2": 1.63, "optB88-vdW": 1.66, "HSE06-D3(BJ)": 1.67, "ωB97M-V": 1.73}, {"member": "Hacac [acetylacetone (enol)]", "note": "C₅H₇O₂* + H₂O → Hacac + OH*. A stretch of its way has no located saddle, and a higher one may lie there. In r²SCAN+rVV10 that rate is 10^-4.7 s⁻¹. The layer is crowded, in that its weakest molecule gains 0.3 eV less than a lone one in r²SCAN+rVV10. Any one molecule's loss can relieve that, so a fast loss may only thin the layer.", "r²SCAN+rVV10": 1.84, "rev-vdW-DF2": 1.89, "optB88-vdW": 1.92, "HSE06-D3(BJ)": 1.99, "ωB97M-V": 2.1}, {"member": "Hhfac [hexafluoroacetylacetone (enol)]", "note": "C₅HF₆O₂* + H₂O → Hhfac + OH*. In r²SCAN+rVV10 that rate is 10^-8.1 s⁻¹.", "r²SCAN+rVV10": 2.19, "rev-vdW-DF2": 2.2, "optB88-vdW": 2.22, "HSE06-D3(BJ)": 2.33, "ωB97M-V": 2.4}, {"member": "Hthd [2,2,6,6-tetramethyl-3,5-heptanedione (enol)]", "note": "C₁₁H₁₉O₂* + H₂O → Hthd + OH*. In r²SCAN+rVV10 that rate is 10^-5.4 s⁻¹.", "r²SCAN+rVV10": 1.92, "rev-vdW-DF2": 1.91, "optB88-vdW": 1.97, "HSE06-D3(BJ)": 2.04, "ωB97M-V": 2.23}, {"member": "OctPO₃H₂ [octylphosphonic acid]", "note": "C₈H₁₈O₃P* + H₂O → OctPO₃H₂ + OH*. In r²SCAN+rVV10 its products lie 0.95 eV above that top, which can matter more to its rate. In r²SCAN+rVV10 that rate is 10^-8.9 s⁻¹. The layer is crowded, in that its weakest molecule gains 0.5 eV less than a lone one in r²SCAN+rVV10. Any one molecule's loss can relieve that, so a fast loss may only thin the layer.", "r²SCAN+rVV10": 2.27, "rev-vdW-DF2": 2.2, "optB88-vdW": 2.66, "HSE06-D3(BJ)": 2.36, "ωB97M-V": 2.45}, {"member": "PhSH [benzenethiol]", "note": "C₆H₅S* + H₂O → PhSH + OH*. In r²SCAN+rVV10 that rate is 10^-7.3 s⁻¹. The layer is crowded, in that its weakest molecule gains 0.4 eV less than a lone one in r²SCAN+rVV10. Any one molecule's loss can relieve that, so a fast loss may only thin the layer.", "r²SCAN+rVV10": 2.11, "rev-vdW-DF2": 2.09, "optB88-vdW": 2.08, "HSE06-D3(BJ)": 2.34, "ωB97M-V": 2.27}, {"member": "Si(nBu)(OH)₃ [butyltrihydroxysilane]", "note": "C₄H₁₁O₃Si* + H₂O → Si(nBu)(OH)₃ + OH*. In r²SCAN+rVV10 that rate is 10^-12.2 s⁻¹.", "r²SCAN+rVV10": 2.62, "rev-vdW-DF2": 2.65, "optB88-vdW": 2.61, "HSE06-D3(BJ)": 2.81, "ωB97M-V": 2.69}, {"member": "Si(nPr)Cl₃ [trichloro(propyl)silane]", "note": "C₃H₇Cl₂Si* + H₂O → C₃H₈Cl₂OSi + H*. A stretch of its way has no located saddle, and a higher one may lie there. In r²SCAN+rVV10 that rate is 10^-6.5 s⁻¹. The layer is crowded, in that its weakest molecule gains 0.6 eV less than a lone one in r²SCAN+rVV10. Any one molecule's loss can relieve that, so a fast loss may only thin the layer.", "r²SCAN+rVV10": 2.02, "rev-vdW-DF2": 2.07, "optB88-vdW": 2.08, "HSE06-D3(BJ)": 2.18, "ωB97M-V": 2.19}, {"member": "benzotriazole", "note": "C₆H₄N₃* + H₂O → benzotriazole + OH*. One of its bonds parts where no saddle was located, so its saddle is that of another stage. In r²SCAN+rVV10 that rate is 10^-11.5 s⁻¹. The layer is crowded, in that its weakest molecule gains 0.5 eV less than a lone one in r²SCAN+rVV10. Any one molecule's loss can relieve that, so a fast loss may only thin the layer. ", "r²SCAN+rVV10": 2.54, "rev-vdW-DF2": 2.57, "optB88-vdW": 2.52, "HSE06-D3(BJ)": 2.69, "ωB97M-V": 2.56}, {"member": "nPrCOOH [butanoic acid]", "note": "C₄H₇O₂* + H₂O → nPrCOOH + OH*. Another proposed path, which might be lower, came to nothing in DFT. A stretch of its way has no located saddle, and a higher one may lie there. Its top has no imaginary vibration among the atoms that were moved, so it's very flat, or needs more of the face to move. Where a top has no imaginary vibration, its softest one is taken as the reaction's. In r²SCAN+rVV10 that rate is 10^-2.7 s⁻¹. The layer is crowded, in that its weakest molecule gains 0.3 eV less than a lone one in r²SCAN+rVV10. Any one molecule's loss can relieve that, so a fast loss may only thin the layer.", "r²SCAN+rVV10": 1.64, "rev-vdW-DF2": 1.66, "optB88-vdW": 1.67, "HSE06-D3(BJ)": 1.7, "ωB97M-V": 1.77}, {"member": "tBuCOOH [pivalic acid]", "note": "C₅H₉O₂* + H₂O → tBuCOOH + OH*. A stretch of its way has no located saddle, and a higher one may lie there. In r²SCAN+rVV10 that rate is 10^-5.7 s⁻¹. The layer is crowded, in that its weakest molecule gains 0.5 eV less than a lone one in r²SCAN+rVV10. Any one molecule's loss can relieve that, so a fast loss may only thin the layer.", "r²SCAN+rVV10": 1.94, "rev-vdW-DF2": 2.04, "optB88-vdW": 2.03, "HSE06-D3(BJ)": 2.16, "ωB97M-V": 2.08}, {"member": "triazole [1,2,4-triazole]", "note": "C₂H₂N₃* + H₂O → triazole + OH*. Another proposed path, which might be lower, came to nothing in DFT. A stretch of its way has no located saddle, and a higher one may lie there. One of its bonds parts where no saddle was located, so its saddle is that of another stage. In r²SCAN+rVV10 that rate is 10^-14.6 s⁻¹. The layer is crowded, in that its weakest molecule gains 0.5 eV less than a lone one in r²SCAN+rVV10. Any one molecule's loss can relieve that, so a fast loss may only thin the layer.", "r²SCAN+rVV10": 2.87, "rev-vdW-DF2": 2.89, "optB88-vdW": 2.9, "HSE06-D3(BJ)": 3.1, "ωB97M-V": 3.02}]}]}